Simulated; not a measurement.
{"formula": "Zn2Ni3O8", "space_group": "P6_3mc", "property": "electric field gradients and quadrupole couplings", "method": {"name": "r²SCAN+U (U = 2.4 eV on Ni)", "program": "our DFT code", "known_error": "In our tests on 74 crystals, none a known magnet or with a U, 83 quadrupole couplings lay typically 10% from the measured ones, but small ones can be far off, and in four salts with nearly degenerate d orbitals Fe's Mössbauer splittings were mostly 1.6 to 3 times too large."}, "notes": ["The gradients are for atoms at rest. Vzz is the tensor's principal value of largest size. A coupling is the size of eQVzz/h, for the isotope's tabulated quadrupole moment Q (Stone, IAEA, INDC(NDS)-0833, 2021). A site's number counts its element's sites in the structure's order.", "The gradient at Ni is less sure than the known error says. In our repeats of gradients over 0.3 × 10²¹ V/m² that passed our other checks, our DFT code's and VASP's sizes differed by over a quarter at 17 of 48 sites of Ni and 12 of 44 of Ir, against 4% of all others.", "The remaining notes are on the crystal's structure and ground state.", "In a compound of low-spin Fe, Co or Ni without moments, the gap in r²SCAN+U can be too wide as well as too narrow."], "caution": "The crystal's structure or ground state is in some doubt; see the notes after the results.", "values": {"sites": {"Zn1": {"Vzz_1e21_V_per_m2": 5.16, "asymmetry": 0.0, "Vzz_axis": "along c (towards a neighbouring O)", "isotope": "67Zn", "quadrupole_coupling_size_MHz": 15.2, "highest_NQR_line_MHz": 4.57}, "Zn2": {"Vzz_1e21_V_per_m2": -2.57, "asymmetry": 0.0, "Vzz_axis": "along c", "isotope": "67Zn", "quadrupole_coupling_size_MHz": 7.59, "highest_NQR_line_MHz": 2.28}, "Ni": {"Vzz_1e21_V_per_m2": 6.38, "asymmetry": 0.23, "isotope": "61Ni", "quadrupole_coupling_size_MHz": 25.0, "highest_NQR_line_MHz": 12.6}, "O1": {"Vzz_1e21_V_per_m2": -4.57, "asymmetry": 0.0, "isotope": "17O", "quadrupole_coupling_size_MHz": 2.83, "highest_NQR_line_MHz": 0.849}, "O2": {"Vzz_1e21_V_per_m2": -1.7, "asymmetry": 0.0, "isotope": "17O", "quadrupole_coupling_size_MHz": 1.05, "highest_NQR_line_MHz": 0.316}, "O3": {"Vzz_1e21_V_per_m2": -17.9, "asymmetry": 0.07, "isotope": "17O", "quadrupole_coupling_size_MHz": 11.1, "highest_NQR_line_MHz": 3.33}, "O4": {"Vzz_1e21_V_per_m2": -9.04, "asymmetry": 0.16, "isotope": "17O", "quadrupole_coupling_size_MHz": 5.6, "highest_NQR_line_MHz": 1.67}}}, "structure": {"cell": {"a": 5.658, "c": 9.08}, "sites": [["Zn", "2b", "1/3", "2/3", 0], ["Zn", "2b", "1/3", "2/3", 0.384], ["Ni", "6c", 0.1647, 0.8353, 0.6728], ["O", "2a", 0, 0, 0.0706], ["O", "2b", "1/3", "2/3", 0.7782], ["O", "6c", 0.1554, 0.8446, 0.2786], ["O", "6c", 0.4813, 0.5187, 0.5554]], "relaxed_in": "r²SCAN+U (U = 2.4 eV on Ni)", "starting_structure": "a calculated one from the Alexandria database"}, "ground_state": {"method": "r²SCAN+U", "program": "our DFT code", "energy_above_hull_meV_per_atom": 104, "magnetic_order": "none"}, "notes_on_the_results": {"notes": ["The remaining notes are on the crystal's structure and ground state.", "Another structure of this formula, one from the Materials Project in space group C2/m, lies 22 meV per atom below the crystal."]}, "run_times": {"this_property": ["Our DFT code, r²SCAN+U single point with electric field gradients (26 atoms, 196 k-points): 71 s on 4 vCPUs (AMD EPYC)."]}}